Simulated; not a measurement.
{"formula": "TlBaSCl", "space_group": "R3m", "property": "relaxed structure and formation energy", "method": {"name": "r²SCAN+rVV10", "program": "our DFT code", "known_error": "On layered crystals in our tests, it missed measured formation enthalpies by 0.08 eV per atom and volumes by 1.9% on average. Its competing phases and elements may have used any of our builds. Put on one zero, their energies agreed within 0.13 meV per atom in nine of ten, but about one magnetic run in fifty ended in another state."}, "notes": ["A learned potential took the relaxation's first steps, and DFT finished it. No distortion of lower symmetry was looked for, except any that an order of spins or orbitals brings, so the crystal may be unstable against one.", "The values with spin–orbit coupling rest on a further run, with no atom moved. All the others leave it out. In our tests on six compounds, our DFT code and VASP differed by 0.01 eV per atom on average in the coupling's effect on the formation energy.", "The hull is built from a list of measured and predicted phases of these elements, in the same method. Most of those were relaxed by a learned potential and then loosely by DFT, which in a few left the potential's cell as it was.", "Without spin–orbit coupling, which lowers free atoms of Tl, Pb, Bi and Po, the cohesive energy is too high.", "Our list of phases has no other structure of this formula, so none was compared.", "Without spin–orbit coupling, the gap in r²SCAN+rVV10 of a halide of Tl or Pb is typically about 10% too narrow.", "With spin–orbit coupling a gap in r²SCAN+rVV10 is usually too narrow, so it needn't be nearer the real one than the gap without."], "structure": {"cell": {"a": 4.478, "c": 23.009}, "sites": [["Tl", "3a", 0, 0, 0], ["Ba", "3a", 0, 0, 0.1861], ["S", "3a", 0, 0, 0.5933], ["Cl", "3a", 0, 0, 0.7784]], "relaxed_in": "r²SCAN+rVV10", "before_relaxation": {"source": "a calculated one from the Alexandria database", "space_group": "R3m", "cell": {"a": 4.549, "c": 24.188}, "sites": [["Tl", "3a", 0, 0, 0], ["Ba", "3a", 0, 0, 0.1924], ["S", "3a", 0, 0, 0.5967], ["Cl", "3a", 0, 0, 0.7885]]}}, "values": {"formation_energy_eV_per_atom": -1.825, "energy_above_hull_meV_per_atom": 80, "cohesive_energy_eV_per_atom": 4.07, "band_gap_eV": 3.01, "gap_is_direct": true, "least_direct_gap_eV": 3.01, "density_g_per_cm3": 5.1, "volume_Å3_per_atom": 33.3, "magnetic_order": "none", "formation_energy_with_spin_orbit_eV_per_atom": -1.79, "band_gap_with_spin_orbit_eV": 2.86, "least_direct_gap_with_spin_orbit_eV": 2.86, "dimensions_of_bonding": 2, "is_polar": true, "nearest_neighbours_Å": {"Ba–S": 3.09, "Tl–S": 3.09, "Ba–Cl": 3.1}, "neighbours": {"Tl": "3 S at 3.09 Å [TlS₃ trigonal pyramid]", "Ba": "3 S at 3.09 Å and 3 Cl at 3.10 Å [BaS₃Cl₃ octahedron]", "S": "3 Tl at 3.09 Å and 3 Ba at 3.09 Å", "Cl": "3 Ba at 3.10 Å"}, "lowest_mixture_of_other_formulas": [{"formula": "BaCl2", "space_group": "Pnma", "share_of_atoms": 0.375, "formation_energy_eV_per_atom": -3.03, "structure_is_from": "the Materials Project"}, {"formula": "Tl2S", "space_group": "P3", "share_of_atoms": 0.375, "formation_energy_eV_per_atom": -0.418, "structure_is_from": "the Materials Project"}, {"formula": "BaS", "space_group": "Fm-3m", "share_of_atoms": 0.25, "formation_energy_eV_per_atom": -2.448, "structure_is_from": "the Materials Project"}], "energy_above_that_mixture_meV_per_atom": 80}, "notes_on_the_results": {"notes": ["Through its 3 S, Tl shares edges with 3 Ba, and corners with 6 Tl (Tl–S–Tl 93°) and 3 Ba. Through its 3 S and 3 Cl, Ba shares edges with 3 Tl and 6 Ba, and corners with 3 Tl.", "The strongest bonds, judged by their lengths, form layers, and the shortest contact between those is Tl–Cl at 3.65 Å.", "The formation energy is relative to hcp Tl, bcc Ba, orthorhombic S₈ and Cl₂ molecules.", "No moments survive from a start with parallel spins.", "The band gap is direct, at the zone-boundary point k = (0, 0, 1.5). Here k is in the reciprocal axes of the conventional cell."]}, "run_times": {"relaxation_and_ground_state": ["The learned potential PET-MAD, first guess at the structure, which DFT may not use (4 atoms): 10 s on 4 vCPUs (Intel Xeon).", "Our DFT code, r²SCAN+rVV10 single point, 2 runs (4 atoms): 7 s (49 k-points) and 10 s (64 k-points, spin-polarised) on 4 vCPUs (Intel Xeon).", "Our DFT code, r²SCAN+rVV10 relaxation, 2 runs (4 atoms): 12 s (64 k-points, 8 steps) and 16 s (338 k-points, 2 steps) on 4 vCPUs (Intel Xeon).", "Our DFT code, r²SCAN+rVV10 single point with band energies, 2 runs (4 atoms, 64 k-points): 5 s (bands at 3 k-points) and 10 s (bands at 50 k-points) on 4 vCPUs (Intel Xeon).", "Our DFT code, r²SCAN+rVV10+SOC single point with band energies (4 atoms, 49 k-points, bands at 8 k-points): 11 s on 4 vCPUs (Intel Xeon).", "Our DFT code, r²SCAN+rVV10+SOC single point with band energies (4 atoms, 49 k-points, with a search for the band edges over many further k-points): 11 s on 16 vCPUs (Intel Xeon).", "Together these used 8.3 vCPU-minutes."]}}